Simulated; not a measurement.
{"property": "binding of a point defect to a dislocation", "host": "SiC", "host_structure": "4H", "dislocation": "Frank partial of vacancy type", "burgers_vector": "1/4[0001], 2.52 Å long", "line": "⟨11-20⟩", "fault_plane": "(0001)", "core": "Si core", "form": "a bonding that a classical potential proposed, split or spread over 6 Å", "defect": "Ni in place of Si", "series": ["Substitutes for Si, and its vacancy, at the Frank partial of vacancy type (Si core) in 4H-SiC, by defect", "Ni in place of Si at the dislocations of 4H-SiC, by dislocation"], "definition": "The defect's energy in the perfect crystal less that at its best place found at the core, each over the same cell without it, so that a positive value means attraction. The defect is defined by the atoms added and removed, and may take any shape. The main value has the Fermi level at the middle of each method's own gap, and on each side the charge that HSE06 makes stable there, among those found. The cores' own bands keep their filling.", "cell": "A periodic cell of 720 atoms, 12.3 Å long along the line, has two straight dislocations of opposite sign, joined by a ribbon of Frank stacking fault. Each lies 16 Å from the nearest other, and the cell was strained to cancel its mean stress, except along the line. The two cores are chemically unlike. One dislocation takes the defect.", "method": "Plane-wave PAW DFT in our DFT code, at 0 K, with no vibrations or spin–orbit coupling. Every run has a cutoff of 330 eV (the middle of its fade, and below the program's default for many elements) and Gaussian smearing of 0.01 eV. r²SCAN relaxed the structures, at its own lattice. The values in HSE06 and a dielectric-dependent r²SCAN hybrid (15.1% exact exchange, which is 1/ε∞ in r²SCAN) are single points on those. Each supercell's energy follows our DFT code's search for lower electronic states, magnetic ones included. The reference is a perfect supercell of 768 atoms with the same length along the line. Forces are under 0.02 eV/Å, at the k-point (¼, ¼, ¼). Charged cells have Kumagai and Oba's correction, with r²SCAN's static permittivity (a mean of 10.0), and the two cells are aligned by the potential at the atoms farthest from the cores. A charge counts only where our own test finds its carriers bound to the defect, and not spread through the cell or along a core. A carrier that only a hybrid's own relaxation would trap is missed.", "search": "At the core the learned potential PET-OMat made 58 relaxations, from unlike sites and from random leaps. At each charge of the main search another learned potential relaxed 38 starts. DFT relaxed 22 structures: the lowest of those and some sites picked for their strain or bonding, and at other charges its own lowest and some with a bond opened. The perfect crystal was searched likewise, with 12 in DFT.", "known_errors": "This kind of calculation missed its small check against measurements. In Si, r²SCAN binds neutral O 44% and neutral B 90% more strongly than measured, and neutral Au 53% more weakly, though measurements average over sites. A weaker check of sites, mostly against images of nitride alloys, passed with 9 of 10: in eight cases in GaN, AlN and diamond (four from one experiment) r²SCAN puts the solute on the observed side of the core, as its size alone would, and in GaN it picks the dislocation that gathers more Al, but not the one that gathers more Mg. Binding energies in other hosts, and the charge levels, are unchecked. In 15 repeats, a cell with 1.8 times the atoms changed r²SCAN's binding by 0.025 eV (3%) on average, and by up to 0.08 eV (20%) for a charged dopant in GaAs. In 5, a longer line changed it by 0.016 eV (1%) on average. In 29 random cases, two searches from different seeds, one twice as wide and neither with exchanges of atoms, gave main values within 0.05 eV in 25. For a vacancy and an interstitial in SiC they differed by 0.6 and 0.7 eV (19 and 66%). In 6 cases the energy at some charge differed by over 0.1 eV, so the other charges and the levels are less sure. On 67 bindings in 14 semiconductors, r²SCAN in VASP differed by 0.024 eV (2%) on average, and at most by 0.18 eV (43%), for Cu in InP. That leaves out five in which VASP ended in another spin state, and those in which it gave no value. In 58 tests of r²SCAN, PBEsol and RPBE on small cells, these settings gave forces within 0.5% of those at 600 eV with the default cores.", "doubts": ["Some of these results are doubtful; see the notes after them."], "charge": {"at_the_core": -1, "in_the_perfect_crystal": -1}, "binding_energy_eV": {"r²SCAN": 2.22, "HSE06": 2.35, "dielectric-dependent r²SCAN hybrid": 2.26}, "agreement": "All find attraction. They span 0.13 eV, or 6% of their mean size.", "by_charge": {"+2": {"r²SCAN at the core": "3 C at 1.93–1.98 Å, 0.0 μB", "r²SCAN in the perfect crystal": "4 C at 1.91–1.92 Å, 0.0 μB, and metastable, as freeing carriers to a band gains 0.08 eV"}, "+1": {"r²SCAN at the core": "3 C at 1.92–2.00 Å, 1.0 μB", "r²SCAN in the perfect crystal": "4 C at 1.92–1.93 Å, 1.0 μB", "binding_eV": {"r²SCAN": 2.85, "HSE06": 3.02}}, "0": {"r²SCAN at the core": "3 C + 1 Si at 1.94–2.45 Å, 0.0 μB", "r²SCAN in the perfect crystal": "4 C at 1.94–1.96 Å, 2.0 μB", "binding_eV": {"r²SCAN": 2.64, "HSE06": 2.64}}, "−1": {"r²SCAN at the core": "3 C + 1 Si at 2.02–2.45 Å, 1.0 μB", "r²SCAN in the perfect crystal": "4 C at 1.97–1.99 Å, 3.0 μB", "binding_eV": {"r²SCAN": 2.22, "HSE06": 2.35}}, "−2": {"r²SCAN at the core": "3 C + 2 Si at 1.95–2.36 Å, 0.0 μB, but not stable while the clean core is neutral, so the core itself may hold these carriers", "r²SCAN in the perfect crystal": "4 C at 2.00–2.01 Å, 2.0 μB"}, "−3": {"r²SCAN at the core": "leaves electrons in a band", "r²SCAN in the perfect crystal": "leaves electrons in a band"}}, "charge_levels": {"about": "Transitions between the charges that count, in eV above the perfect crystal's valence edge, so with no shallow, hydrogen-like ones. HSE06 has only the charges that r²SCAN makes stable in or near its gap, at the core or in the crystal. The core's are given only within the window in which the clean core stays neutral, as judged by the clean array's bands and by opening a bond to trap two carriers.", "r²SCAN": {"crystal's_gap": 2.61, "in_the_perfect_crystal": {"+1/0": 0.33, "0/−1": 0.76, "−1/−2": 2.13}, "window": [0.57, 1.74], "at_the_core": {"0/−1": 1.18}, "binding_eV_with_the_Fermi_level_at_the_window's_ends": [2.64, 2.22]}, "HSE06": {"crystal's_gap": 3.14, "in_the_perfect_crystal": {"+1/0": 0.41, "0/−1": 0.82, "−1/−2": 2.28}, "window": [0.59, 2.27], "at_the_core": {"+2/+1": 0.75, "+1/0": 0.78, "0/−1": 1.11}, "binding_eV_with_the_Fermi_level_at_the_window's_ends": [3.0, 2.35]}}, "by_place": {"about": "r²SCAN's binding at each unlike place that it relaxed, with the charge 0 there and in the perfect crystal. The crystal has hexagonal and cubic sites, and the reference is the lower, so a place of the other sort includes their difference.", "columns": ["x from the core's middle (Å)", "y", "the clean site's volume (% over the crystal's)", "nearest atoms", "binding (eV)"], "rows": [[-1.0, 1.4, 11.2, "3 C + 1 Si at 1.94–2.45 Å, with 0 μB, for 2 in the crystal", 2.64], [2.0, 1.0, 13.7, "3 C at 1.99–2.02 Å, with 0 μB, for 2 in the crystal", 2.56], [-1.2, -0.5, 12.9, "3 C + 2 Si at 1.89–2.44 Å, with 0 μB, for 2 in the crystal", 2.08], [-3.1, 1.7, 13.7, "3 C at 1.87–1.94 Å, with 0 μB, for 2 in the crystal", 2.05], [0.2, -2.7, 15.4, "3 C + 1 Si at 1.91–2.29 Å", 1.74], [-1.4, -5.5, -5.7, "4 C at 1.87–1.98 Å", 0.43], [-8.4, -8.2, 0.4, "4 C at 1.93–1.96 Å", 0.06, "between the dislocations"]]}, "structures_in_r²SCAN": {"about": "Of the main states. Atoms are given in Å from the guest, with z along the line, and at the core y normal to (0001). The crystal's nearest neighbours are 1.89 Å apart. A Löwdin charge depends on its basis, and suits only a comparison of the two places.", "clean_core": {"period_ang": 3.08, "in_6.16_ang_of_line": {"rings_of_3_4_5_or_7_atoms": {"5": 6, "7": 10}, "atoms_without_their_four_usual_neighbours": {"Si bonded to 3 C and 1 Si": 8}}, "shortest_and_longest_bonds_ang": {"Si–C": [1.82, 2.07], "Si–Si": [2.26, 2.51]}, "least_and_greatest_bond_angle_deg": [85, 136]}, "at_the_core": {"ang_from_the_core's_middle": 2.2, "side": "away from the extra half-plane (stretched)", "clean_site's_Voronoi_volume_percent_over_the_crystal's": 13.7, "clean_site's_neighbours": {"C": 4}, "electron's_potential_energy_at_the_clean_site_over_the_far_atoms'_eV": -0.33, "nearest_atoms": "3 C + 1 Si at 2.02–2.45 Å", "ang_off_its_site": 0.23, "host_atoms_that_moved_over_0.3_bonds": 2, "Lowdin_charge_e": 0.83, "moment_added_to_the_cell_muB": 1.0, "guest's_Hirshfeld_moment_muB": 0.78, "charge_correction_eV": 0.08, "atoms": ["Ni 0.00 0.00 0.00", "C 0.09 2.01 -0.06", "C 0.92 -1.02 1.51", "C 0.86 -0.99 -1.65", "Si -2.07 0.61 1.16", "Si 0.03 -0.19 2.94", "Si 1.93 2.35 -0.06", "Si 2.72 -0.35 1.45", "Si -0.05 -0.16 -3.13", "Si 2.69 -0.34 -1.61", "Si -0.65 2.75 1.49", "Si -0.70 2.68 -1.61", "C -3.25 0.08 -0.18"]}, "in_the_perfect_crystal": {"nearest_atoms": "4 C at 1.97–1.99 Å", "ang_off_its_site": 0.0, "host_atoms_that_moved_over_0.3_bonds": 0, "Lowdin_charge_e": 1.12, "moment_added_to_the_cell_muB": 3.0, "guest's_Hirshfeld_moment_muB": 1.58, "charge_correction_eV": 0.08, "atoms": ["Ni 0.00 0.00 0.00", "C -0.93 -0.66 -1.61", "C -0.93 -0.66 1.61", "C 1.86 -0.66 0.00", "C 0.00 1.99 0.00", "Si -0.01 0.00 -3.07", "Si -0.01 0.00 3.07", "Si 2.66 0.00 -1.53", "Si 2.66 0.00 1.53", "Si -2.66 0.00 -1.54", "Si -2.66 0.00 1.54", "Si 1.78 -2.50 0.00", "Si -0.89 -2.50 -1.54", "Si -0.89 -2.50 1.54", "Si 1.77 2.52 0.00", "Si -0.88 2.52 -1.53", "Si -0.88 2.52 1.53"]}}, "notes_on_the_results": {"doubts": ["With the guest replaced by Si again, the dislocation relaxed up to 0.34 eV below the clean cell in r²SCAN. In every method such a fall is taken off the binding of each state whose core has changed in that way, which for the main one is 0.34 eV in r²SCAN, 0.34 eV in HSE06 and 0.41 eV in the dielectric-dependent r²SCAN hybrid. A state that is only about halfway there is unsure by the whole fall, and a level includes any difference between its two charges' falls."]}, "run_times": ["r²SCAN relaxation of the host alone in the dipole's cell, with a search for lower electronic states, in our DFT code (720 atoms): 504 s on 16 vCPUs (AMD EPYC).", "a search of a defect's sites and shapes, with the learned potential PET-OMat, 2 runs (720 to 768 atoms): 146 to 234 s each on 16 vCPUs (AMD EPYC, Intel Xeon).", "r²SCAN relaxation of the defect in the dipole's cell, with a search for lower electronic states, in our DFT code, 22 runs (720 atoms): 42 to 195 s each on one H100.", "relaxations with a learned potential, and not DFT, 12 runs (720 to 768 atoms): 4 to 11 s each on one shared H100.", "r²SCAN relaxation of the host after the guest has left, in the dipole's cell, with a search for lower electronic states, in our DFT code, 3 runs (720 atoms): 25 to 27 s each on one H100.", "HSE06 single point of the defect in the dipole's cell, with a search for lower electronic states, in our DFT code, 5 runs (720 atoms): 62 to 137 s each on one H100.", "HSE06 single point of the host alone in the dipole's cell, with a search for lower electronic states, in our DFT code (720 atoms): 39 s on one H200.", "HSE06 single point of the host after the guest has left, in the dipole's cell, with a search for lower electronic states, in our DFT code (720 atoms): 43 s on one H100.", "r²SCAN relaxation of carriers that the clean core traps, in the dipole's cell, with a search for lower electronic states, in our DFT code, 2 runs (720 atoms): 547 to 781 s each on 16 vCPUs (AMD EPYC).", "HSE06 single point of carriers that the clean core traps, in the dipole's cell, with a search for lower electronic states, in our DFT code (720 atoms): 39 s on one H200.", "dielectric-dependent r²SCAN hybrid single point of the defect in the dipole's cell, with a search for lower electronic states, in our DFT code (720 atoms): 128 s on one H100.", "dielectric-dependent r²SCAN hybrid single point of the host alone in the dipole's cell, with a search for lower electronic states, in our DFT code (720 atoms): 57 s on one H200.", "dielectric-dependent r²SCAN hybrid single point of the host after the guest has left, in the dipole's cell, with a search for lower electronic states, in our DFT code (720 atoms): 57 s on one H100.", "r²SCAN relaxation of the host alone in the perfect supercell, with a search for lower electronic states, in our DFT code (768 atoms): 617 s on 16 vCPUs (AMD EPYC).", "r²SCAN relaxation of the defect in the perfect supercell, with a search for lower electronic states, in our DFT code, 12 runs (768 atoms): 50 to 100 s each on one H100.", "HSE06 single point of the defect in the perfect supercell, with a search for lower electronic states, in our DFT code, 5 runs (768 atoms): 61 to 168 s each on one H100.", "HSE06 single point of the host alone in the perfect supercell, with a search for lower electronic states, in our DFT code (768 atoms): 44 s on one H200.", "dielectric-dependent r²SCAN hybrid single point of the defect in the perfect supercell, with a search for lower electronic states, in our DFT code (768 atoms): 81 s on one H100.", "dielectric-dependent r²SCAN hybrid single point of the host alone in the perfect supercell, with a search for lower electronic states, in our DFT code (768 atoms): 69 s on one H200."]}